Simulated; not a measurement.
{"formula": "RbCrSnTe3", "space_group": "P2_1/m", "property": "Bader charges", "method": {"name": "r²SCAN+rVV10, with Bader's analysis of the density", "program": "our DFT code", "known_error": "In our tests on over 100 crystals, our DFT code's and VASP's mean charges of an element differed by 0.01 e in the median, and by about 0.3 e at most, in perchlorates, where our DFT code's match a calculation with all the electrons."}, "notes": ["Sites are numbered by element in the order of the structure's list, and are given only where an element's atoms differ by 0.05 e or more.", "A Bader charge is not an oxidation state: in a salt it's usually smaller, and in an alloy it also counts how the atoms share the space.", "Our own script averages the atoms' charges, and gives any maximum of the density on a bond between two like atoms of a non-metal or metalloid to those atoms.", "The values leave out spin–orbit coupling.", "The remaining notes are on the crystal's structure and ground state.", "r²SCAN+rVV10 can choose the wrong magnetic order, or give one to a crystal that really has none."], "caution": "The crystal's structure or ground state is in some doubt; see the notes after the results.", "values": {"mean_charges_e": {"Rb": 0.79, "Cr": 1.05, "Sn": 0.48, "Te": -0.77}, "charges_of_unlike_sites_e": {"Te1": -0.81, "Te2": -0.78, "Te3": -0.73}, "mean_basin_volumes_Å3": {"Rb": 30.3, "Cr": 12.8, "Sn": 26.4, "Te": 42.8}}, "structure": {"cell": {"a": 9.271, "b": 4.195, "c": 11, "beta": 109.82}, "sites": [["Rb", "2e", 0.2078, 0.25, 0.2483], ["Cr", "2e", 0.6314, 0.25, 0.1539], ["Sn", "2e", 0.1306, 0.25, 0.5508], ["Te", "2e", 0.1514, 0.25, 0.813], ["Te", "2e", 0.5764, 0.25, 0.8956], ["Te", "2e", 0.6404, 0.25, 0.4168]], "relaxed_in": "r²SCAN+rVV10", "starting_structure": "a calculated one from the Alexandria database"}, "ground_state": {"method": "r²SCAN+rVV10", "program": "our DFT code", "energy_above_hull_meV_per_atom": 22, "magnetic_order": "ferromagnetic", "kind_of_order_is_decided_in_this_method": false}, "notes_on_the_results": {"notes": ["The remaining notes are on the crystal's structure and ground state.", "The magnetic order is undecided, since the lowest states are too close to rank with confidence.", "The gap depends on the order: in r²SCAN+rVV10 and on the same k-points, another state, with opposed spins and no net moment, has a gap that is 0.11 eV wider.", "Calculated moments can open a gap as narrow as this crystal's in one that is really a metal, as r²SCAN's do in TaSe₂, though a real gap may also be wider."]}, "run_times": {"this_property": ["Our DFT code, r²SCAN+rVV10 single point with Bader charges (12 atoms, 120 k-points, spin-polarised): 53 s on 16 vCPUs (Intel Xeon)."]}}